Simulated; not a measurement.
{"material": "Cu(001) on ReB₂(11−20) (rhenium diboride structure)", "family": "metal films on borides", "design": {"metal": "Cu(001)", "substrate": "ReB2(11-20)"}, "interface": "Cu(001) on ReB₂(11−20) (rhenium diboride structure)", "metal_structure": "fcc", "model": "A clean film on a clean face, at 0 K. It is strained to a common cell with at least six of its atoms to a layer, and never to a smaller one or a multiple of that, even where the two lattices match, so it usually meets the face at many different sites. The work of adhesion is the work to part them, or twice the metal's surface energy if that is less. The contact angle follows from it by the Young–Dupré equation.", "method": "r²SCAN+rVV10 with PAW at 450 eV, in the DFT code. The learned potential PET-MAD searched for the face's reconstruction and the film's placing, and DFT relaxed the lowest that it found, with the ceramic's lower half held and the film's outer layers rigid. There is no dipole correction. Each material's crystal and surface energy, and an insulator's band edges, were calculated once beforehand, and aren't among this design's timed runs.", "check_against_measurements": {"summary": "The work of adhesion was compared with published wetting, mostly read at second hand (Samsonov 1973, Passerone 2006 and 2007, and others). Nearly all is of liquid drops, whose works were divided by 0.78, the median ratio of the liquids' measured tensions to the calculated surface energies. On 18 pairs, changes were 1.21 J/m² off, against 1.36 for predicting none. All 18 were calculated to wet fully, though 13 were measured at over 90°, perhaps on oxidised faces. Each value is then twice the metal's surface energy, whatever the substrate. With one disputed pair, Cu on TiB₂, the method is no better than predicting no change. The height is unchecked. Those pairs are all on TiB₂, ZrB₂ and HfB₂, so the other borides are unchecked, as are films of Sb, Bi and compounds.", "properties": {"work of adhesion": {"bar": "missed, with an error in a change of 1.21 J/m² where at most 0.45 was allowed, and 55% of signs right where 80% were needed", "least_change_taken_as_resolved": "1.3 J/m²"}}}, "caution": "Some of these results are doubtful; see the notes after them.", "work_of_adhesion_J_per_m2": 4.04, "work_to_part_J_per_m2": 4.07, "work_to_part_before_sides_relax_J_per_m2": 4.85, "work_to_part_by_PET_MAD_J_per_m2": 3.3, "given_back_as_sides_relax_J_per_m2": {"film": 0.69, "ceramic": 0.09}, "contact_angle_degrees": 0, "metal_surface_energy_J_per_m2": 2.02, "ceramic_surface_energy_mean_of_both_faces_J_per_m2": 4.25, "first_layer_above_highest_ceramic_atom_angstrom": 1.76, "first_layer_to_nearest_ceramic_atom": {"Cu–Re": {"least_angstrom": 2.47, "mean_angstrom": 2.6, "film_atoms": 6, "film_atoms_near_the_least": 6, "near_means_within_angstrom": 0.35}, "Cu–B": {"least_angstrom": 2.12, "mean_angstrom": 2.19, "film_atoms": 6, "film_atoms_near_the_least": 6, "near_means_within_angstrom": 0.35}}, "in_the_top_angstrom_of_a_cell_of_the_bare_face": "4 B and 2 Re", "area_angstrom2": 37.4, "film_principal_strains": [-0.0035, -0.0128], "angle_as_laid_between_film_shortest_in_plane_bond_and_face_shortest_repeat_degrees": 0.0, "k_mesh": [5, 4, 1], "crystals": ["ReB₂ is indexed in P63/mmc, with a = 2.897 Å, c = 7.457 Å, as DFT relaxed it. It started from the Crystallography Open Database's entry 2310090, which PET-MAD relaxed first."], "structure_relaxed_by_PET_MAD": {"cell_angstrom": [[5.018, 0.0, 0.0], [0.0, 7.457, 0.0], [0.0, 0.0, 25.6]], "elements": ["Re", "B", "B", "Re", "B", "B", "Re", "B", "B", "Re", "B", "B", "Re", "Re", "B", "B", "B", "B", "Re", "Re", "B", "B", "B", "B", "Re", "Re", "B", "B", "B", "B", "Re", "B", "B", "Re", "B", "B", "Cu", "Cu", "Cu", "Cu", "Cu", "Cu", "Cu", "Cu", "Cu", "Cu", "Cu", "Cu", "Cu", "Cu", "Cu", "Cu", "Cu", "Cu", "Cu", "Cu", "Cu", "Cu", "Cu", "Cu"], "positions_angstrom": [[0.723, 1.864, 5.593], [0.785, 4.031, 5.5], [0.784, 7.153, 5.502], [4.294, 5.593, 5.593], [4.233, 3.425, 5.503], [4.232, 0.302, 5.501], [3.34, 1.864, 6.836], [3.321, 4.088, 6.856], [3.321, 7.097, 6.856], [1.677, 5.592, 6.836], [1.696, 3.369, 6.855], [1.696, 0.36, 6.855], [4.182, 5.593, 8.323], [0.836, 1.864, 8.323], [4.182, 3.37, 8.323], [0.836, 4.087, 8.323], [0.836, 7.098, 8.323], [4.182, 0.358, 8.323], [1.681, 5.592, 9.758], [3.336, 1.862, 9.757], [1.669, 3.372, 9.774], [3.347, 4.084, 9.774], [3.347, 7.099, 9.77], [1.669, 0.358, 9.771], [4.182, 5.585, 11.236], [0.836, 1.866, 11.239], [4.18, 3.373, 11.234], [0.836, 4.083, 11.233], [0.833, 7.107, 11.224], [4.185, 0.346, 11.222], [3.278, 1.846, 12.556], [3.324, 4.05, 12.675], [3.328, 7.106, 12.644], [1.739, 5.603, 12.562], [1.688, 3.398, 12.675], [1.686, 0.342, 12.653], [1.193, 4.386, 14.668], [0.863, 1.926, 13.948], [1.146, 7.074, 14.612], [4.127, 5.517, 13.961], [3.746, 3.018, 14.705], [3.722, 7.818, 14.637], [2.476, 6.239, 16.435], [2.457, 3.788, 16.598], [2.395, 1.336, 16.407], [-0.098, 6.252, 16.452], [-0.06, 3.804, 16.595], [-0.048, 1.342, 16.422], [1.188, 5.037, 18.319], [1.188, 2.551, 18.319], [1.188, 7.522, 18.319], [3.697, 5.037, 18.319], [3.697, 2.551, 18.319], [3.697, 7.522, 18.319], [2.443, 6.28, 20.1], [2.443, 3.794, 20.1], [2.443, 1.308, 20.1], [-0.066, 6.28, 20.1], [-0.066, 3.794, 20.1], [-0.066, 1.308, 20.1]]}, "structure_relaxed_by_DFT": {"cell_angstrom": [[5.018, 0.0, 0.0], [0.0, 7.457, 0.0], [0.0, 0.0, 25.6]], "elements": ["Re", "B", "B", "Re", "B", "B", "Re", "B", "B", "Re", "B", "B", "Re", "Re", "B", "B", "B", "B", "Re", "Re", "B", "B", "B", "B", "Re", "Re", "B", "B", "B", "B", "Re", "B", "B", "Re", "B", "B", "Cu", "Cu", "Cu", "Cu", "Cu", "Cu", "Cu", "Cu", "Cu", "Cu", "Cu", "Cu", "Cu", "Cu", "Cu", "Cu", "Cu", "Cu", "Cu", "Cu", "Cu", "Cu", "Cu", "Cu"], "positions_angstrom": [[0.723, 1.864, 5.593], [0.785, 4.031, 5.5], [0.784, 7.153, 5.502], [4.294, 5.593, 5.593], [4.233, 3.425, 5.503], [4.232, 0.302, 5.501], [3.34, 1.864, 6.836], [3.321, 4.088, 6.856], [3.321, 7.097, 6.856], [1.677, 5.592, 6.836], [1.696, 3.369, 6.855], [1.696, 0.36, 6.855], [4.182, 5.593, 8.323], [0.836, 1.864, 8.323], [4.182, 3.37, 8.323], [0.836, 4.087, 8.323], [0.836, 7.098, 8.323], [4.182, 0.358, 8.323], [1.672, 5.594, 9.752], [3.344, 1.866, 9.753], [1.671, 3.375, 9.769], [3.345, 4.085, 9.767], [3.345, 7.102, 9.765], [1.671, 0.358, 9.766], [4.199, 5.592, 11.227], [0.815, 1.872, 11.231], [4.187, 3.371, 11.223], [0.829, 4.095, 11.224], [0.825, 7.103, 11.216], [4.191, 0.36, 11.216], [3.281, 1.859, 12.559], [3.323, 4.049, 12.649], [3.326, 7.125, 12.619], [1.736, 5.609, 12.559], [1.689, 3.419, 12.653], [1.686, 0.341, 12.627], [1.219, 4.424, 14.659], [0.88, 1.969, 13.981], [1.152, 7.096, 14.578], [4.106, 5.507, 13.98], [3.712, 3.047, 14.678], [3.727, 7.827, 14.602], [2.494, 6.219, 16.363], [2.455, 3.777, 16.573], [2.39, 1.336, 16.349], [-0.078, 6.23, 16.404], [-0.057, 3.783, 16.549], [-0.051, 1.327, 16.39], [1.194, 5.025, 18.25], [1.194, 2.54, 18.25], [1.194, 7.511, 18.25], [3.703, 5.025, 18.25], [3.703, 2.54, 18.25], [3.703, 7.511, 18.25], [2.448, 6.268, 20.03], [2.448, 3.782, 20.03], [2.448, 1.297, 20.03], [-0.061, 6.268, 20.03], [-0.061, 3.782, 20.03], [-0.061, 1.297, 20.03]]}, "work_of_adhesion_is_capped": "The calculated work to part is larger than the metal's own work of cohesion, so the work of adhesion is the latter. The work to part is the interface's, and a margin of under about 0.1 J/m² doesn't settle which would break first.", "notes_on_the_results": {"warnings": ["The first layer's atoms have moved sideways against one another by 0.5 Å in rms, so that layer has turned or rearranged under the rest of the film, and the results are for that structure. In PET-MAD this placing takes 3.30 J/m² to part, against a median of 3.30 for all 16."]}, "run_times": ["search of a film's placings with PET-MAD (60 atoms): 78 s on 16 vCPUs (AMD EPYC).", "r²SCAN+rVV10 relaxation of a slab, 5 runs (24 to 60 atoms): 29 to 363 s each on 16 vCPUs (AMD EPYC, Intel Xeon)."]}